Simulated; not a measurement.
{"formula": "Cu3TaTe2S2", "space_group": "Cmm2", "property": "electronic permittivity and Born charges", "method": {"name": "HSE06 perturbation theory, with the ions held, on the structure from r²SCAN", "program": "dft", "known_error": "In our tests of HSE06 on 19 crystals without moments, the electronic permittivity was typically 2% from the measured one, and at worst 35% too low."}, "notes": ["The indices and the reflectance, at normal incidence, hold well below the gap and above the vibrations, and the polarisability is by Clausius and Mossotti's relation. A single permittivity is a mean over directions, and the single index and the reflectance follow from the mean electronic permittivity. The principal indices are listed lowest first, and the birefringence is their spread.", "Tensors have x along a and y in the plane of a and b, and a Born tensor is that of the atom at its site's listed position, with a row for each direction of the field. An element's sites are numbered in the structure's order.", "The structure's stability wasn't tested in HSE06.", "The values leave out spin–orbit coupling.", "The remaining notes are on the crystal's structure and ground state.", "r²SCAN puts Cu's and Ag's filled d levels too high, so such a compound's gap is typically 0.6 to 1.1 eV too narrow, and can close."], "caution": "Some of these results are doubtful; see the notes after them.", "structure": {"cell": {"a": 7.975, "b": 8.298, "c": 5.691}, "sites": [["Cu", "2a", 0, 0, 0], ["Cu", "4c", 0.25, 0.25, 0.4702], ["Ta", "2a", 0, 0, 0.4893], ["Te", "4d", 0.2724, 0, 0.7524], ["S", "4e", 0, 0.2257, 0.2532]], "relaxed_in": "r²SCAN", "starting_structure": "a calculated one, made by putting other elements into a structure from the Materials Project or the Crystallography Open Database and relaxing it with the learned potential PET-OMat"}, "values": {"electronic_permittivity": 6.51, "refractive_index": 2.55, "principal_refractive_indices": [2.487, 2.492, 2.668], "birefringence": 0.181, "reflectance_below_the_gap": 0.191, "electronic_polarisability_Å3_per_formula_unit": 29.1, "electronic_permittivity_tensor": [[7.12, 0, 0], [0, 6.21, 0], [0, 0, 6.19]], "born_charges_e": [{"site": "Cu1", "mean": 0.29, "tensor": [[0.33, 0, 0], [0, 0.3, 0], [0, 0, 0.23]]}, {"site": "Cu2", "mean": 0.33, "tensor": [[0.24, -0.01, 0], [-0.03, 0.38, 0], [0, 0, 0.36]]}, {"site": "Ta", "mean": 1.91, "tensor": [[1.75, 0, 0], [0, 1.97, 0], [0, 0, 2.02]]}, {"site": "Te", "mean": -0.49, "tensor": [[-0.94, 0, -0.67], [0, -0.09, 0], [-0.6, 0, -0.44]]}, {"site": "S", "mean": -0.94, "tensor": [[-0.34, 0, 0], [0, -1.44, 0.7], [0, 0.74, -1.04]]}]}, "ground_state": {"method": "r²SCAN", "program": "dft", "energy_above_hull_meV_per_atom": 5, "magnetic_order": "none"}, "notes_on_the_results": {"notes": ["Where the gap without exact exchange is narrow or closed, as it is here, HSE06's electronic permittivity can be far off."]}, "run_times": {"this_property": ["HSE06 single point (8 atoms, 3×3×3 k-mesh): 15 s on 16 vCPUs (AMD EPYC).", "HSE06 DFPT permittivity and Born charges with their ground state (8 atoms, 3×3×3 k-mesh, further k-points of its own for the field's response): 86 s on 16 vCPUs (AMD EPYC).", "Together these used 27 vCPU-minutes."]}}